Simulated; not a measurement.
{"formula": "La6Pt2AsSe3", "space_group": "C2/m", "property": "optical response and colour of a metal", "method": {"name": "r²SCAN+rVV10", "program": "dft", "known_error": "In our tests on 21 metals, its reflectance near 633 nm missed the measured one by 4 percentage points in the median, but by 19 to 28 in copper, TiN and AuAl₂, and in an earlier test by 38 in VN."}, "notes": ["The spectrum is that of independent particles, without local fields or spin–orbit coupling. The free electrons' damping isn't calculated, but taken as 0.1 eV. The transitions between bands are smeared by 0.1 eV, and their lifetimes, which would smooth peaks and dips, are left out.", "A reflectance is a flat surface's at normal incidence, and the colour is that of its mirror reflection in daylight. They and ε are means over polarisations. The film is free-standing and has that mean ε, and the sunlight is AM1.5G. The sphere is far smaller than the wavelength, and a value for a range is a mean over photon energy. The dip is the lowest clear local minimum from 390 to 750 nm, and its place is only rough.", "r²SCAN+rVV10 misplaces the f levels of La, so the transitions from or to them are unreliable.", "The lowest plasmon is taken as the first energy at which ε₁ rises through zero with an ε₂ under 2, or under 5 if that zero is sharp. The strongest peak of energy loss can lie far higher. Over 8 eV ε₁ often grazes zero, so the plasmon can be many eV wide, and another zero could have counted. Its energy hasn't been tested against measurement."], "structure": {"cell": {"a": 19.009, "b": 4.24, "c": 8.792, "beta": 105.5}, "sites": [["La", "4i", 0.1667, 0, 0.0995], ["La", "4i", 0.171, 0, 0.5766], ["La", "4i", 0.4949, 0, 0.7517], ["Pt", "4i", 0.3319, 0, 0.6629], ["As", "2a", 0, 0, 0], ["Se", "2c", 0, 0, 0.5], ["Se", "4i", 0.3379, 0, 0.1616]], "relaxed_in": "r²SCAN+rVV10", "starting_structure": "a calculated one from the Alexandria database"}, "values": {"unscreened_plasma_energy_of_free_electrons_eV": 1.62, "least_unscreened_plasma_energy_over_polarisations_eV": 1.21, "polarisation_of_plasmon_and_onset": "in the direction in which the crystal conducts best", "lowest_plasmon_eV": 11.64, "interband_onset_eV": null, "reflectance_percent": {"450 nm": 26, "550 nm": 23, "633 nm": 19, "650 nm": 18}, "permittivity_at_633_nm": {"ε1": 4.1, "ε2": 3.3}, "dip_in_reflectance": {"wavelength_nm": 660, "reflectance_percent": 18}, "interband_ε2": {"0.5 eV": 52, "0.75 eV": 30, "1 eV": 15, "1.25 eV": 8.0, "1.5 eV": 5.8, "2 eV": 3.3, "3 eV": 4.8, "5 eV": 7.8}, "colour_CIELAB": {"L*": 55, "a*": -5, "b*": -7, "C*": 8}, "sunlight_absorbed_by_an_opaque_piece_percent": 63, "daylight_through_a_10_nm_film_percent": 65, "width_of_hyperbolic_range_eV": 0.0, "absorption_of_a_small_sphere_in_water_um2_per_um3": {"400 to 700 nm": 9.5, "700 to 1350 nm": 15}, "mean_interband_ε2_from_800_to_2500_nm": 20}, "ground_state": {"method": "r²SCAN+rVV10", "program": "dft", "energy_above_hull_meV_per_atom": 64, "magnetic_order": "none"}, "notes_on_the_results": {"notes": ["The free electrons' plasma energy is 1.62 eV (2.0 along b, 1.5 at 29° from c and 1.2 at 13° from a). The plasmon is given for light polarised in the direction in which the crystal conducts best. That polarisation's ε₁ first rises through zero at 1.64 eV, but with an ε₂ of 4.1 that is too damped to count as a plasmon. With such a loss a zero counts only if its width is under a fifth of its energy, and this one's width is 0.75 eV. The lowest zero that is sharp, or has little loss, is the plasmon at 11.64 eV.", "Up to 8 eV, the mean ε₂ of the transitions between bands has a local peak of 12 at 3.8 eV. For light polarised in the direction in which the crystal conducts best, the ε₂ of the transitions between bands is already over 1 at 0.3 eV, the lowest energy that is looked at, so no onset is given. A clear window, in which it stays under 1 just above the plasmon, is looked for only where the plasmon lies under 5 eV.", "At 633 nm, depending on the polarisation, the reflectance runs from 17 to 20%, a contrast of 3 points.", "Between 0.5 and 5 eV, a small sphere of it in water absorbs with its most prominent peak at 1.49 eV, where its cross-section for each volume is 22 μm² per μm³ and ε is −1.8 + 5.2i for the polarisation that absorbs most. By 5 eV that cross-section has risen further, to 47. The sphere's plasmon needs ε₁ near −3.5 and a small ε₂.", "From 1.25 eV to 1.64 eV, ε₁ is negative for one polarisation and positive for another, and that is the widest of several such stretches. But to count as hyperbolic it has to be larger in size than ε₂ in both, and no such range is 0.05 eV wide. Within that stretch it comes nearest at 1.47 eV, where ε is −2.1 + 5.3i along b and 2.8 + 7.4i at 30° from a."]}, "run_times": {"this_property": ["r²SCAN+rVV10 single point with independent-particle optics (12 atoms, 200 k-points, 100-point k-mesh for the optics, 258 bands, k·p interpolation between the k-points): 1.9 min on 16 vCPUs (AMD EPYC)."]}}